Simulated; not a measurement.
{"material": "amorphous Hf₃₉Y₂₃Ta₂₂Zr₁₆ oxide", "family": "amorphous high-κ oxides", "design": {"base": "Hf", "second": "Zr", "second_percent": 16, "third": "Ta", "third_percent": 22, "fourth": "Y", "fourth_percent": 23, "nitrogen": 0}, "nominal_atomic_percent": {"Hf": 13.02, "O": 66.61, "Ta": 7.35, "Y": 7.68, "Zr": 5.34}, "method": "One cell of this glass, which learned potentials quenched from the melt and DFT then relaxed. One cell's values scatter about the glass's. Springs kept the hot anions from pairing. So fast a quench leaves more disorder than a real glass has, and the composition may really crystallise or unmix. VASP then calculated the cells in r²SCAN+rVV10 at one k-point, without spin. A cell counts as relaxed if no force is over 0.15 eV/Å. A learned potential proposes how the ions follow a strain or a field, and directions in which it slides are pinned. That can leave one cell's modulus a fifth too high. The moduli are Voigt's averages, an upper bound. Neighbours are counted within 1.32 times the cation's usual distance to its three nearest anions, and their means are over the cations. The mean bond length averages each kind of bond's median. The formation energy is from the elements' crystals and molecules, whose runs had their own cutoff and k-meshes, with no correction. The electrons' responses are plain r²SCAN's. The spectrum is of independent electrons on a finer mesh, with the empty bands raised by HSE06's shift. Tauc's line is fitted where α is 30,000 to 200,000 per cm, and no gap is given where it ends well below the cells' lowest transitions. The index is at 633 nm, from ε∞ in a finite field, with that spectrum's dispersion.", "check_against_measurements": {"summary": "Against measurements on dense films and bulk glasses of oxides and oxynitrides, this method's mean error, and its root-mean-square error in a change, were: density 1% low and 5% (45 cases); Young's modulus 18% low and 21% (29 cases); index 1% high and 3% (34 cases); dielectric constant κ 3% low and 37% (76 cases); Tauc gap 13% low and 23% (31 cases, and 1 with no value). Over amorphous materials of all sorts, they were 1% high and 2% for 50 bond lengths, and 1% high and 13% for 53 coordination numbers. No formation energy or thermal conductivity was compared.", "properties": {"density": {"bar": "met", "least_change_taken_as_resolved": "12%"}, "Young's modulus": {"bar": "missed, with an error in a change of 21% (23% among films), against a bar of 11% and 64% for predicting no change", "least_change_taken_as_resolved": "26%"}, "refractive index": {"bar": "missed, with an error in a change of 4.1% among films, against a bar of 3.5% and 19% for predicting no change", "least_change_taken_as_resolved": "7%"}, "dielectric constant κ": {"bar": "missed, with an error in a change of 37% (45% among films), against a bar of 15% and 90% for predicting no change", "least_change_taken_as_resolved": "57%"}, "Tauc gap": {"bar": "missed, with an error in a change of 23%, against a bar of 9% and 39% for predicting no change", "least_change_taken_as_resolved": "26%"}, "mean bond length": {"bar": "missed, with an error in a change of 2.7% among films, against a bar of 2% and 22% for predicting no change", "least_change_taken_as_resolved": "4%"}, "mean coordination number": {"bar": "missed, with an error in a change of 13% (15% among films), against a bar of 10% and 69% for predicting no change", "least_change_taken_as_resolved": "17%"}}}, "atoms_in_the_cell": {"Hf": 13, "O": 68, "Ta": 8, "Y": 8, "Zr": 5}, "density_g_per_cm3": 7.838, "youngs_modulus_gpa": 120.343, "mean_coordination": 6.588, "mean_bond_length_angstrom": 2.143, "formation_energy_ev_per_atom": -3.568, "static_dielectric_constant": 20.637, "refractive_index": 2.123, "tauc_gap_ev": 4.87, "bulk_modulus_gpa": 121.344, "shear_modulus_gpa": 45.082, "electronic_dielectric_constant": 4.356, "hse06_gap_between_levels_at_gamma_ev": 4.78, "failures": [], "structure_from_the_learned_potential": {"cubic_cell_side_angstrom": 10.875, "positions_angstrom": {"Hf": [[9.171, 8.891, 1.928], [9.942, 3.428, 3.274], [7.871, 0.534, 6.955], [8.547, 0.068, 3.91], [8.856, 5.99, 5.288], [1.478, 5.011, 5.146], [8.549, 3.82, 10.412], [6.578, 3.611, 7.645], [0.515, 6.417, 2.331], [6.152, 7.941, 3.449], [8.3, 0.021, 10.484], [9.922, 3.739, 7.389], [10.778, 8.555, 9.964]], "O": [[4.269, 3.337, 8.136], [4.921, 7.469, 5.061], [4.159, 1.202, 0.42], [3.579, 0.874, 6.281], [5.803, 3.166, 4.75], [5.293, 6.976, 10.691], [1.34, 2.401, 7.761], [9.367, 6.716, 3.274], [4.344, 7.643, 2.607], [1.027, 0.71, 9.913], [3.681, 4.11, 10.698], [10.421, 9.819, 3.293], [0.204, 6.754, 9.307], [1.207, 2.926, 0.587], [0.825, 4.98, 7.239], [1.816, 5.689, 0.952], [8.29, 3.025, 8.607], [7.192, 3.794, 1.249], [8.705, 8.718, 10.133], [0.877, 4.389, 3.187], [10.143, 7.04, 6.341], [2.745, 6.279, 6.086], [6.319, 4.122, 9.629], [4.923, 3.672, 2.188], [0.024, 1.62, 2.747], [10.377, 7.562, 0.988], [8.231, 4.685, 6.735], [4.45, 8.121, 7.828], [9.587, 1.931, 6.678], [0.893, 6.873, 4.357], [8.038, 5.923, 10.704], [4.122, 9.638, 0.578], [10.323, 4.271, 5.208], [9.321, 10.442, 5.762], [5.918, 1.412, 2.495], [1.717, 0.2, 1.465], [2.653, 6.353, 9.003], [2.052, 8.652, 6.125], [10.149, 10.291, 0.502], [3.248, 10.796, 8.766], [0.95, 0.292, 5.332], [6.762, 7.191, 8.48], [3.042, 5.508, 3.668], [8.369, 2.024, 3.254], [9.697, 4.52, 1.549], [6.334, 1.727, 7.271], [6.513, 9.61, 10.612], [5.114, 9.718, 5.919], [6.654, 1.288, 10.772], [5.552, 9.883, 2.8], [1.826, 7.914, 2.371], [7.924, 10.576, 1.687], [2.954, 3.601, 5.572], [7.162, 9.545, 7.366], [7.332, 7.265, 5.533], [9.332, 1.92, 0.172], [2.844, 1.741, 3.505], [6.347, 5.915, 3.215], [7.017, 0.517, 5.031], [1.869, 8.991, 10.489], [7.397, 7.718, 1.553], [8.174, 4.411, 3.745], [0.396, 9.11, 8.024], [9.051, 0.225, 8.653], [10.267, 4.14, 9.427], [2.911, 9.922, 3.905], [7.971, 9.028, 3.684], [5.582, 5.278, 6.955]], "Ta": [[6.654, 3.071, 3.103], [3.055, 2.494, 7.048], [5.688, 10.763, 1.102], [6.125, 8.142, 6.788], [2.746, 10.72, 10.598], [1.612, 0.382, 3.561], [0.231, 1.345, 0.709], [7.066, 7.588, 10.306]], "Y": [[3.265, 7.54, 0.734], [10.777, 8.905, 5.325], [4.793, 5.19, 4.95], [4.87, 0.523, 4.4], [0.135, 0.487, 7.595], [1.422, 4.717, 9.904], [4.685, 5.785, 8.877], [2.744, 3.85, 2.056]], "Zr": [[5.296, 3.044, 0.228], [1.309, 6.991, 7.561], [7.992, 5.74, 1.987], [3.49, 9.73, 7.051], [2.915, 7.688, 4.135]]}}, "structure_relaxed_by_dft": {"cubic_cell_side_angstrom": 10.847, "positions_angstrom": {"Hf": [[9.155, 8.871, 1.907], [9.919, 3.413, 3.282], [7.843, 0.495, 6.923], [8.556, 0.08, 3.885], [8.815, 5.981, 5.266], [1.467, 4.986, 5.152], [8.503, 3.808, 10.358], [6.553, 3.589, 7.588], [0.508, 6.384, 2.334], [6.147, 7.922, 3.439], [8.271, 0.032, 10.449], [9.89, 3.721, 7.356], [10.757, 8.542, 9.929]], "O": [[4.288, 3.364, 8.081], [4.9, 7.445, 5.044], [4.13, 1.207, 0.422], [3.569, 0.869, 6.224], [5.808, 3.163, 4.8], [5.275, 6.959, 10.678], [1.32, 2.419, 7.751], [9.351, 6.704, 3.274], [4.355, 7.614, 2.584], [1.009, 0.717, 9.889], [3.686, 4.096, 10.661], [10.425, 9.798, 3.272], [0.219, 6.74, 9.291], [1.181, 2.93, 0.592], [0.821, 4.977, 7.225], [1.808, 5.662, 0.96], [8.263, 3.003, 8.553], [7.183, 3.79, 1.254], [8.692, 8.708, 10.164], [0.879, 4.362, 3.195], [10.113, 7.007, 6.327], [2.761, 6.235, 6.087], [6.32, 4.087, 9.602], [4.917, 3.689, 2.211], [10.834, 1.588, 2.747], [10.366, 7.544, 0.982], [8.194, 4.659, 6.685], [4.399, 8.107, 7.81], [9.557, 1.914, 6.637], [0.894, 6.837, 4.353], [8.013, 5.908, 10.678], [4.111, 9.619, 0.565], [10.292, 4.252, 5.203], [9.305, 10.398, 5.751], [5.897, 1.434, 2.476], [1.717, 0.208, 1.453], [2.657, 6.337, 9.019], [2.06, 8.607, 6.082], [10.128, 10.281, 0.505], [3.207, 0.001, 8.711], [0.959, 0.288, 5.328], [6.75, 7.178, 8.473], [3.035, 5.494, 3.661], [8.334, 2.034, 3.24], [9.693, 4.523, 1.566], [6.304, 1.695, 7.244], [6.487, 9.579, 10.579], [5.109, 9.688, 5.901], [6.623, 1.289, 10.727], [5.548, 9.867, 2.808], [1.817, 7.892, 2.36], [7.893, 10.556, 1.673], [2.925, 3.561, 5.576], [7.136, 9.499, 7.364], [7.31, 7.273, 5.494], [9.287, 1.924, 0.158], [2.819, 1.748, 3.47], [6.347, 5.88, 3.231], [7.017, 0.522, 5.0], [1.867, 8.972, 10.447], [7.374, 7.696, 1.566], [8.165, 4.4, 3.741], [0.427, 9.084, 7.996], [9.038, 0.212, 8.624], [10.214, 4.149, 9.389], [2.904, 9.882, 3.888], [7.975, 9.012, 3.664], [5.59, 5.328, 6.95]], "Ta": [[6.633, 3.101, 3.124], [3.051, 2.458, 7.054], [5.664, 10.739, 1.107], [6.082, 8.093, 6.78], [2.73, 10.71, 10.562], [1.602, 0.361, 3.542], [0.204, 1.344, 0.713], [7.039, 7.585, 10.293]], "Y": [[3.245, 7.507, 0.717], [10.751, 8.856, 5.309], [4.76, 5.176, 4.965], [4.876, 0.539, 4.395], [0.14, 0.484, 7.553], [1.401, 4.7, 9.88], [4.679, 5.733, 8.894], [2.739, 3.833, 2.055]], "Zr": [[5.301, 3.028, 0.247], [1.338, 6.976, 7.55], [7.98, 5.72, 1.974], [3.465, 9.72, 7.021], [2.914, 7.661, 4.114]]}}, "run_times": ["melt and quench on the learned potential PET-MAD-S 1.6 (with VASP's single points, to correct its pressure), 6 runs (96 to 102 atoms): 4,889 to 6,079 s each on 4 vCPUs (AMD EPYC).", "r²SCAN+rVV10 relaxation in VASP, 6 runs (96 to 102 atoms): 326 to 1,006 s each on 16 vCPUs (AMD EPYC).", "r²SCAN response to a field in VASP, 4 runs (98 to 102 atoms): 1,701 to 3,411 s each on 16 vCPUs (AMD EPYC).", "r²SCAN+rVV10 force constants in VASP, 4 runs (98 to 102 atoms): 578 to 1,000 s each on 16 vCPUs (AMD EPYC).", "r²SCAN+rVV10 elastic constants in VASP, 6 runs (96 to 102 atoms): 1,036 to 1,556 s each on 16 vCPUs (AMD EPYC).", "HSE06 levels in VASP, 4 runs (98 to 102 atoms): 296 to 450 s each on 16 vCPUs (AMD EPYC).", "r²SCAN optical spectrum in VASP, 4 runs (98 to 102 atoms): 888 to 1,417 s each on 16 vCPUs (AMD EPYC)."]}